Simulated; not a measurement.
{"formula": "CeO2", "space_group": "Fm-3m", "property": "the bulk modulus, at the volume where the RPA's energy is least", "method": {"name": "the RPA on the bulk modulus, starting from the crystal as relaxed in r²SCAN", "program": "VASP 6.6.1; our DFT code", "by_quantity": ["bulk modulus: RPA"], "in_general": "Exact exchange plus correlation in the random-phase approximation (RPA), on r²SCAN's orbitals, at five volumes, without vibrations. The ground state's own method gives the curve's shape. Against measurements listed by Goldzak et al. (2022) and Levämäki et al. (2014), it missed on average by 2% for seven simple insulators, 4% for ten nonmagnetic transition metals and 7% for five soft metals. r²SCAN missed by 3, 8 and 6%. VASP gives the exchange and correlation energies, or our DFT code for a soft metal, and in a check the other repeats them. Our own scripts choose the cells, combine and extrapolate the runs, and fit the curve.", "caveats": ["The error is judged from the energies' scatter and their changes with the settings, and from the error of the volume, on which a modulus depends steeply. It leaves out the RPA's own error."]}, "notes": ["VASP calculated the energy by the RPA, with exact exchange, on r²SCAN's orbitals, at 10.97, 12.12, 13.40, 14.81 and 16.36 Å³ per atom.", "The error is judged from the energies' scatter and their changes with the settings, and from the error of the volume, on which a modulus depends steeply. It leaves out the RPA's own error. The calculations went as far as 125 k-points."], "structure": {"cell": {"a": 5.438}, "sites": [["Ce", "4a", 0, 0, 0], ["O", "8c", 0.25, 0.25, 0.25]], "relaxed_in": "r²SCAN", "starting_structure": "a measured one from the Crystallography Open Database"}, "values": {"bulk_modulus_by_the_RPA_in_GPa": 201}, "notes_on_the_results": {"notes": ["Bulk modulus by the RPA: 201 ± 8 GPa, at zero pressure and without vibrations. That is at 13.32 Å³ per atom, where its energy is least.", "From the same cells r²SCAN gives 192 GPa, at its own 13.40 Å³ per atom.", "At those volumes the RPA's energy lies 369, 80, 0, 90 and 300 meV per atom above the lowest of them, and r²SCAN's figures are 375, 87, 0, 74 and 273.", "r²SCAN's curve is scaled and tilted to fit the RPA's energies, which scatter about it by 2.5 meV per atom. The symmetry is kept, so nothing here tests whether the crystal is stable."], "on_the_method": {"uncertainty_of_the_calculation": {"bulk modulus": "7 GPa"}}}, "run_times": {"this_calculation": ["Our DFT code, r²SCAN relaxation in a fixed cell, 5 runs (3 atoms, 1,024 k-points, 1 step): 2 to 4 s each on 4 vCPUs, summing to 16 s."]}}